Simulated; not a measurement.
{"formula": "Nb8Mo", "space_group": "I4/mmm", "property": "relaxed structure and formation energy", "method": {"name": "r²SCAN", "program": "dft", "known_error": "On alloys and other crystals with few anions or none in our tests, it missed measured formation enthalpies by 0.05 eV per atom and volumes by 1.5% on average. Its competing phases and elements may have used one too. Put on one zero, their energies agreed within 0.13 meV per atom in nine of ten, but about one magnetic run in fifty ended in another state."}, "notes": ["A learned potential took the relaxation's first steps, and DFT finished it. No distortion of lower symmetry was looked for, except any that an order of spins or orbitals brings, so the crystal may be unstable against one.", "The hull is built from a list of measured and predicted phases of these elements, in the same method. Most of those were relaxed by a learned potential and then loosely by DFT, which in a few left the potential's cell as it was.", "In our tests the cohesive energies of 22 transition metals missed by 0.4 eV per atom on average, and a compound carries its elements' errors in proportion.", "The states at the Fermi level are averaged over about 0.1 eV.", "A label such as Nb1 counts that element's sites, in the structure's order.", "The formation energy is relative to bcc Nb and bcc Mo.", "Our list of phases has no other structure of this formula, so none was compared."], "values": {"formation_energy_eV_per_atom": -0.028, "energy_above_hull_meV_per_atom": 6, "cohesive_energy_eV_per_atom": 6.37, "band_gap_eV": 0.0, "states_at_fermi_level_per_eV_per_atom": 1.24, "unenhanced_sommerfeld_coefficient_mJ_per_K2_per_mol_of_atoms": 2.93, "density_g_per_cm3": 8.73, "volume_Å3_per_atom": 17.73, "magnetic_order": "none", "dimensions_of_bonding": 3, "is_polar": false, "nearest_neighbours_Å": {"Nb–Mo": 2.8, "Nb–Nb": 2.84}, "neighbours": {"Nb1": "2 Mo at 2.80 Å and 12 Nb at 2.85 to 3.33 Å", "Nb2": "13 Nb (8 at 2.84 to 2.85 and 5 at 3.27 to 3.33 Å) and 1 Mo at 3.29 Å", "Mo": "12 Nb (8 at 2.80 and 4 at 3.29 Å) and 2 Mo at 3.27 Å"}, "lowest_mixture_of_other_formulas": [{"formula": "Nb", "share_of_atoms": 0.667}, {"formula": "Nb2Mo", "space_group": "I4/mmm", "share_of_atoms": 0.333, "formation_energy_eV_per_atom": -0.1, "structure_is_from": "Alexandria"}], "energy_above_that_mixture_meV_per_atom": 6}, "structure": {"cell": {"a": 9.872, "c": 3.275}, "sites": [["Nb", "8h", 0.3372, 0.3372, 0], ["Nb", "8i", 0.3335, 0, 0], ["Mo", "2a", 0, 0, 0]], "relaxed_in": "r²SCAN", "before_relaxation": {"source": "a calculated one from the Alexandria database", "space_group": "I4/mmm", "cell": {"a": 9.895, "c": 3.287}, "sites": [["Nb", "8h", 0.3367, 0.3367, 0], ["Nb", "8i", 0.3332, 0, 0], ["Mo", "2a", 0, 0, 0]]}}, "notes_on_the_results": {"notes": ["The relaxed crystal is itself among the listed phases, one from Alexandria.", "No lower state came from starting with parallel or opposed spins."]}, "run_times": {"relaxation_and_ground_state": ["The learned potential PET-MAD, first guess at the structure, which DFT may not use (9 atoms): 12 s on 4 vCPUs (AMD EPYC).", "r²SCAN single point, 17 runs: from 8 s (9 atoms, 192 k-points, light settings) to 29 s (9 atoms, 192 k-points, spin-polarised, light settings) on 4 vCPUs (AMD EPYC), summing to 4.7 min.", "r²SCAN single point (18 atoms, 96 k-points, spin-polarised, light settings): 24 s on 16 vCPUs (AMD EPYC).", "r²SCAN relaxation, 2 runs (9 atoms): 7 s (375 k-points, 5 steps) and 10 s (648 k-points, 4 steps) on 16 vCPUs (AMD EPYC).", "r²SCAN single point with band energies (9 atoms, 375 k-points, bands at 134 k-points): 12 s on 16 vCPUs (AMD EPYC).", "Together these used 34 vCPU-minutes."]}}